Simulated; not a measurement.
{"formula": "YAg3F6", "space_group": "R-3c", "property": "lattice thermal conductivity", "of": {"temperature_K": 300}, "method": {"name": "harmonic phonons by finite displacements in r²SCAN", "program": "Our DFT code for the forces and phonopy 4.13 for the interpolation, with our own scripts for the force constants and sums", "known_error": "In our tests of r²SCAN, 11 of 136 crystals with a measured structure had an imaginary mode, and in 7 crystals whose lowest mode was at 20i to 73i cm⁻¹, VASP's lay within 9 cm⁻¹ of it."}, "notes": ["Wavevectors q are in the reciprocal axes of the conventional cell. After ≡ comes the shortest equivalent one.", "The remaining notes are on the crystal's structure and ground state.", "r²SCAN puts Cu's and Ag's filled d levels too high, so such a compound's gap is typically 1 to 2 eV too narrow, and can close."], "caution": "The crystal's structure or ground state is in some doubt; see the notes after the results.", "values": {"conductivity_W_per_m_K": null}, "structure": {"cell": {"a": 10.989, "c": 9.246}, "sites": [["Ag", "18e", 0.3159, 0, 0.25], ["Y", "6b", 0, 0, 0], ["F", "36f", 0.1039, 0.1968, 0.381]], "relaxed_in": "r²SCAN", "starting_structure": "a calculated one from the Alexandria database"}, "ground_state": {"method": "r²SCAN", "program": "our DFT code", "energy_above_hull_meV_per_atom": 113, "magnetic_order": "none"}, "notes_on_the_results": {"notes": ["No conductivity was calculated, since the Boltzmann equation needs every phonon to be real.", "There are imaginary modes at 4 of the 4 wavevectors that were calculated. The lowest calculated mode is 36i cm⁻¹ at q = (0, 1/2, 1) ≡ (1/2, 1/2, 0). It has 87% of its kinetic energy on F. F moves furthest. So the crystal would distort at 0 K, unless zero-point motion prevents it. Heat can make such a structure stable, which harmonic phonons can't show.", "The remaining notes are on the crystal's structure and ground state.", "The crystal's relaxation moved far from the starting structure."]}, "run_times": {"this_property": ["Our DFT code, r²SCAN single point (20 atoms, 128 k-points): 30 s on 4 vCPUs (AMD EPYC).", "Our DFT code, r²SCAN single point, 49 runs: from 20 s (20 atoms, 128 k-points) to 81 s (40 atoms, 64 k-points) on 16 vCPUs (AMD EPYC), summing to 38 min.", "Our DFT code, r²SCAN DFPT permittivity and Born charges with their ground state (20 atoms, 54 k-points, further k-points of its own for the field's response): 37 s on 16 vCPUs (AMD EPYC).", "phonopy, phonon spectrum and thermal properties from given force constants (20 atoms): 3 s on 4 vCPUs (AMD EPYC).", "phonopy, phonon density of states from given force constants (20 atoms): 2 s on 4 vCPUs (AMD EPYC).", "Together these used 10 vCPU-hours."]}}